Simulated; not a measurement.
{"material": "amorphous SiO₂/largely crystalline HfO₂ with an oxide layer of 75% V and 25% Sc", "family": "dipole layers between amorphous silica and largely crystalline hafnia", "design": {"dopant": "V", "codopant": "Sc", "share": 25}, "added_cations_1e14_per_cm2": {"Sc": 1.81, "V": 5.44}, "method": "Learned potentials made this structure. NEP89 quenched the two films, and PET-MAD relaxed them, and then, with every mass set to 25 u, melted the middle of the stack at 5000 K, held it at 3200 K for 4.5 ps, cooled it to 1400 K in 9 ps and then to 100 K, and relaxed it. r²SCAN at 500 eV (PAW, Γ point, dipole correction) then relaxed it for up to 12 steps, towards 0.12 eV/Å. Atoms tagged 0 stayed where the potentials put them, and those tagged 2 moved as one body. The undoped stacks' and crystalline oxides' values were calculated beforehand in the DFT code, with the same PAW files. A threshold shift is the vacuum step of a blank, which is the same stack with a layer of HfO₂, less this stack's.", "check_against_measurements": "This method missed its check: for six elements, differences between mean shifts were 0.32 V off, where 0.25 was allowed and predicting no change gives 0.44. That supports a large change's direction, and not its size. The other quantities are unchecked. Measured with Sc alone, in other stacks: −0.05 V for a whole film of its oxide, with fixed charge taken out (Adachi et al., ECS Transactions 11(4), 157, 2007). No measured shift was compared for V.", "limits": "There is no silicon channel, gate metal or fixed charge, and the layer was put at the interface by hand. The potentials have no explicit long-range electrostatics. PET-MAD's energies favour large dipoles more than r²SCAN's do, so it probably exaggerates differences between layers. The slab's free faces can set its gap. The melt's height is fixed by an assumed volume for each oxide, which the added thickness mostly repeats.", "note": "This is one small glass. Its step scatters from glass to glass by 0.6 to 1.2 V, depending on the layer, so only the mean of many is a prediction. A state's shares are as the DFT code divides it among the atoms, and another division would give other shares.", "zero_of_the_shifts": "The blank only adds HfO₂ to HfO₂, which should shift nothing, yet its vacuum step lies 0.26 ± 0.05 V from that of the stack with no layer, for an unknown cause. So the zero of these shifts is unsure by about that much, and those from the blank were mostly more negative than the measured ones. This layer's mean shift is negative from the blank and positive from the stack with no layer, so the calculation doesn't show which way it moves a threshold.", "threshold_shift_of_all_cells_V": {"mean": -0.127, "standard_error": 0.072, "cells": 121, "mean_from_the_stack_with_no_layer": 0.141}, "r2SCAN": {"vacuum_step_hafnia_less_silica_eV": -1.041, "slab_gap_eV": 2.065, "highest_filled_state_shares": {"O": 0.95, "Si": 0.0, "Hf": 0.05, "V": 0.0, "Sc": 0.0}, "lowest_empty_state_shares": {"O": 0.26, "Si": 0.01, "Hf": 0.02, "V": 0.71, "Sc": 0.0}, "threshold_shift_V": 0.494, "largest_force_left_eV_per_angstrom": 0.489, "dopants": {"Sc": {"effective_coordination_number": 4.48, "oxygen_bond_angstrom": 2.028, "share_of_its_oxygens_on_Si": 0.22, "share_of_its_oxygens_on_Hf": 0.44}, "V": {"effective_coordination_number": 3.86, "oxygen_bond_angstrom": 1.721, "share_of_its_oxygens_on_Si": 0.39, "share_of_its_oxygens_on_Hf": 0.35}}, "Si_O_Si_bridges": 42, "oxygens_on_one_Si": 12, "O_O_bonds": 0}, "structure_from_the_learned_potentials": {"cell_angstrom": [10.5, 10.5, 30.0], "elements": "O O Si Si O O O O O Si O O O Si Si Si O O Si O Si O O Si O Si O Si O O O O O O O Si Si O Si O Si Si Si O O O Si Si O Si O O O O Si O O Si O O O O O O Si O O O O O Si O Hf O O O O Hf Hf Hf O O O O O Hf O Hf O Hf O O O O Hf Hf O O Hf O O O Hf Hf Hf O O O O Hf O O Hf O O Hf Hf O O O O O O O O Hf O Hf O O O O Hf O O O Hf Hf O Hf O O Hf O O O O V O V O O O O O O O O O Sc V O Sc O O V V O V O", "tags": "01011100010100111110101100111011011000000010000101000001101110110101001122121222111121212111222212121112122211222112112212211112111212212221121211111111111111111111111111", "positions_angstrom": [[4.548, 9.423, 6.455], [9.684, 3.69, 9.534], [1.286, 8.733, 9.064], [1.703, 1.927, 10.069], [0.52, 4.043, 14.689], [3.247, 1.542, 10.656], [8.358, 1.677, 8.625], [8.595, 7.397, 7.918], [8.01, 4.345, 7.73], [4.275, 5.489, 10.264], [7.079, 8.586, 5.965], [0.83, 1.227, 11.247], [4.397, 6.359, 8.842], [4.321, 5.8, 7.345], [5.62, 7.114, 12.523], [3.748, 9.401, 13.475], [8.857, 8.642, 10.271], [5.381, 4.648, 15.808], [9.401, 4.726, 10.734], [0.946, 1.65, 8.607], [9.355, 7.374, 9.348], [2.76, 8.645, 8.376], [5.91, 1.476, 9.88], [2.101, 3.915, 14.403], [8.089, 6.135, 5.739], [7.242, 4.876, 6.386], [6.573, 8.093, 11.629], [4.478, 2.286, 9.88], [6.357, 6.554, 13.814], [6.336, 0.711, 5.483], [4.283, 7.985, 12.927], [2.766, 5.724, 10.828], [6.229, 2.314, 7.522], [0.87, 7.482, 13.819], [2.325, 3.984, 12.799], [0.662, 1.818, 6.996], [0.393, 9.435, 6.389], [3.767, 2.085, 8.457], [6.037, 2.273, 5.925], [2.039, 2.406, 6.42], [8.977, 3.139, 8.194], [6.831, 1.205, 8.523], [1.201, 10.27, 11.85], [0.237, 0.528, 6.09], [6.647, 10.227, 7.902], [4.456, 2.57, 5.784], [3.451, 2.866, 7.039], [8.042, 8.716, 11.671], [1.895, 8.942, 5.947], [1.766, 4.595, 11.407], [9.952, 2.892, 6.911], [6.951, 3.549, 5.413], [3.434, 4.455, 7.322], [9.718, 8.455, 5.796], [8.378, 7.651, 6.331], [4.649, 3.886, 10.125], [1.73, 3.519, 10.207], [3.227, 8.516, 6.802], [7.692, 10.31, 12.01], [0.232, 5.079, 11.583], [2.597, 10.102, 12.62], [3.613, 6.975, 6.475], [2.876, 5.137, 15.133], [5.247, 5.988, 11.429], [6.135, 9.835, 6.404], [8.797, 6.085, 10.136], [0.512, 7.299, 9.24], [8.86, 7.942, 12.86], [0.296, 9.447, 8.002], [5.799, 5.492, 6.779], [3.948, 5.067, 16.359], [1.358, 9.361, 10.52], [1.524, 0.175, 23.057], [5.358, 8.929, 22.578], [0.834, 7.554, 19.357], [0.155, 0.179, 24.53], [8.762, 6.032, 18.853], [9.36, 1.924, 24.157], [1.523, 7.175, 23.056], [9.36, 8.923, 24.16], [6.967, 7.222, 16.72], [3.821, 1.838, 18.842], [4.094, 0.236, 20.732], [6.461, 7.234, 20.79], [5.404, 7.178, 24.536], [4.942, 8.919, 20.46], [8.215, 0.174, 24.586], [2.68, 7.116, 18.648], [2.635, 1.925, 22.774], [0.021, 2.03, 20.54], [1.409, 3.449, 20.916], [6.189, 9.102, 18.835], [0.156, 7.178, 24.531], [8.215, 3.675, 24.584], [4.108, 8.924, 24.161], [6.772, 7.175, 23.062], [9.228, 3.387, 19.946], [0.108, 5.431, 22.573], [10.159, 7.254, 17.908], [7.883, 1.925, 22.774], [3.479, 3.72, 17.251], [9.414, 0.71, 19.34], [5.187, 5.401, 20.578], [1.523, 3.675, 23.057], [10.236, 0.82, 17.428], [8.215, 7.174, 24.587], [5.404, 0.177, 24.535], [7.884, 5.426, 22.773], [9.489, 2.218, 13.32], [5.252, 1.977, 20.42], [7.886, 8.924, 22.774], [5.404, 3.677, 24.536], [4.107, 5.424, 24.162], [1.906, 5.291, 18.713], [8.652, 8.6, 18.272], [4.108, 1.924, 24.163], [7.739, 3.964, 18.902], [2.888, 0.46, 16.972], [0.109, 8.929, 22.574], [5.357, 5.43, 22.579], [1.012, 9.923, 18.02], [0.155, 3.676, 24.529], [2.963, 3.676, 24.584], [6.706, 2.031, 18.882], [3.915, 6.978, 20.34], [7.544, 0.187, 19.0], [6.543, 3.716, 20.892], [6.773, 0.174, 23.063], [6.638, 0.243, 20.858], [1.161, 1.961, 18.737], [3.953, 6.379, 17.27], [2.963, 0.175, 24.585], [7.15, 7.198, 18.761], [0.108, 1.93, 22.572], [2.637, 8.925, 22.77], [1.354, 0.387, 20.888], [9.36, 5.425, 24.159], [6.772, 3.675, 23.062], [5.357, 1.93, 22.578], [2.456, 3.543, 19.191], [3.458, 9.013, 18.982], [2.962, 7.175, 24.584], [2.524, 0.27, 19.275], [2.635, 5.425, 22.772], [8.302, 0.332, 17.037], [0.038, 9.893, 12.911], [9.48, 8.164, 15.617], [6.689, 0.392, 13.321], [3.194, 9.275, 15.006], [3.659, 2.006, 16.502], [6.818, 2.134, 13.405], [8.272, 4.075, 11.712], [10.246, 2.684, 16.698], [1.622, 7.878, 16.826], [8.46, 4.397, 14.514], [7.274, 10.083, 14.622], [2.744, 2.52, 15.042], [8.124, 4.182, 16.926], [10.345, 5.526, 16.72], [6.943, 5.62, 15.441], [8.268, 3.197, 13.23], [6.193, 5.369, 18.844], [7.84, 8.981, 16.262], [5.023, 10.456, 13.272], [0.6, 10.204, 15.576], [9.758, 4.153, 15.985], [1.94, 9.5, 16.285], [5.127, 1.662, 16.06], [10.16, 8.473, 13.949], [4.039, 3.775, 20.441]]}, "structure_after_r2SCAN": {"cell_angstrom": [10.5, 10.5, 30.0], "elements": "O O Si Si O O O O O Si O O O Si Si Si O O Si O Si O O Si O Si O Si O O O O O O O Si Si O Si O Si Si Si O O O Si Si O Si O O O O Si O O Si O O O O O O Si O O O O O Si O Hf O O O O Hf Hf Hf O O O O O Hf O Hf O Hf O O O O Hf Hf O O Hf O O O Hf Hf Hf O O O O Hf O O Hf O O Hf Hf O O O O O O O O Hf O Hf O O O O Hf O O O Hf Hf O Hf O O Hf O O O O V O V O O O O O O O O O Sc V O Sc O O V V O V O", "tags": "01011100010100111110101100111011011000000010000101000001101110110101001122121222111121212111222212121112122211222112112212211112111212212221121211111111111111111111111111", "positions_angstrom": [[4.548, 9.423, 6.455], [9.659, 3.696, 9.544], [1.286, 8.733, 9.064], [1.706, 1.944, 10.07], [0.65, 4.22, 14.758], [3.252, 1.576, 10.654], [8.358, 1.677, 8.625], [8.595, 7.397, 7.918], [8.01, 4.345, 7.73], [4.267, 5.514, 10.269], [7.079, 8.586, 5.965], [0.852, 1.204, 11.235], [4.397, 6.359, 8.842], [4.321, 5.8, 7.345], [5.641, 7.21, 12.476], [3.839, 9.501, 13.509], [8.822, 8.72, 10.143], [5.488, 5.051, 15.766], [9.376, 4.752, 10.728], [0.946, 1.65, 8.607], [9.356, 7.396, 9.331], [2.76, 8.645, 8.376], [5.912, 1.492, 9.875], [2.232, 4.194, 14.422], [8.089, 6.135, 5.739], [7.242, 4.876, 6.386], [6.509, 8.18, 11.481], [4.485, 2.31, 9.877], [6.493, 6.724, 13.724], [6.336, 0.711, 5.483], [4.326, 8.067, 12.969], [2.737, 5.76, 10.76], [6.229, 2.314, 7.522], [1.028, 7.177, 13.25], [2.384, 4.15, 12.815], [0.662, 1.818, 6.996], [0.393, 9.435, 6.389], [3.767, 2.085, 8.457], [6.037, 2.273, 5.925], [2.039, 2.406, 6.42], [8.977, 3.139, 8.194], [6.831, 1.205, 8.523], [1.337, 10.279, 11.825], [0.237, 0.528, 6.09], [6.647, 10.227, 7.902], [4.456, 2.57, 5.784], [3.451, 2.866, 7.039], [8.008, 8.731, 11.545], [1.895, 8.942, 5.947], [1.758, 4.653, 11.406], [9.952, 2.892, 6.911], [6.951, 3.549, 5.413], [3.434, 4.455, 7.322], [9.718, 8.455, 5.796], [8.378, 7.651, 6.331], [4.653, 3.91, 10.126], [1.716, 3.53, 10.246], [3.227, 8.516, 6.802], [7.768, 10.294, 12.055], [0.208, 5.072, 11.577], [2.761, 10.233, 12.577], [3.613, 6.975, 6.475], [2.953, 5.488, 15.098], [5.199, 6.031, 11.463], [6.135, 9.835, 6.404], [8.795, 6.116, 10.124], [0.512, 7.299, 9.24], [8.875, 7.81, 12.56], [0.296, 9.447, 8.002], [5.799, 5.492, 6.779], [4.055, 5.459, 16.308], [1.459, 9.351, 10.512], [1.866, 0.669, 23.036], [5.7, 9.423, 22.557], [1.367, 7.98, 19.762], [0.497, 0.673, 24.509], [9.074, 6.22, 19.19], [9.703, 2.419, 24.136], [1.865, 7.669, 23.035], [9.703, 9.417, 24.139], [7.325, 7.593, 16.69], [4.079, 2.303, 18.784], [4.447, 0.71, 20.71], [6.84, 7.694, 20.773], [5.746, 7.672, 24.515], [5.41, 9.413, 20.455], [8.557, 0.669, 24.564], [3.094, 7.665, 18.76], [2.977, 2.419, 22.752], [0.34, 2.415, 20.534], [1.682, 3.921, 20.868], [6.738, 9.501, 18.859], [0.498, 7.672, 24.51], [8.557, 4.17, 24.563], [4.45, 9.418, 24.14], [7.114, 7.669, 23.041], [9.467, 3.614, 19.855], [0.45, 5.925, 22.552], [10.726, 7.069, 18.44], [8.225, 2.419, 22.753], [3.578, 4.131, 17.212], [9.722, 0.989, 19.425], [5.556, 5.898, 20.557], [1.865, 4.169, 23.035], [10.549, 1.126, 17.517], [8.557, 7.668, 24.566], [5.746, 0.671, 24.514], [8.226, 5.92, 22.752], [9.658, 2.423, 13.301], [5.488, 2.478, 20.399], [8.228, 9.418, 22.753], [5.746, 4.171, 24.515], [4.449, 5.918, 24.141], [1.996, 5.819, 18.664], [9.329, 8.558, 18.072], [4.45, 2.418, 24.142], [7.979, 4.372, 18.92], [3.19, 0.755, 16.899], [0.451, 9.423, 22.552], [5.699, 5.924, 22.558], [1.398, 10.304, 18.165], [0.497, 4.17, 24.508], [3.305, 4.17, 24.563], [6.892, 2.488, 18.85], [4.29, 7.47, 20.401], [7.819, 0.733, 18.982], [6.836, 4.185, 20.855], [7.115, 0.668, 23.042], [6.937, 0.7, 20.849], [1.46, 2.379, 18.716], [4.103, 6.725, 17.296], [3.305, 0.669, 24.564], [7.617, 7.598, 18.705], [0.45, 2.424, 22.55], [2.979, 9.419, 22.749], [1.722, 0.85, 20.881], [9.702, 5.919, 24.137], [7.114, 4.17, 23.041], [5.699, 2.424, 22.557], [2.658, 4.04, 19.13], [3.96, 9.488, 18.933], [3.304, 7.669, 24.562], [2.887, 0.697, 19.276], [2.978, 5.919, 22.751], [8.657, 0.516, 17.119], [0.214, 9.79, 12.879], [9.839, 8.134, 15.143], [6.858, 0.424, 13.412], [3.18, 9.436, 15.003], [3.878, 2.366, 16.553], [6.989, 2.161, 13.488], [8.246, 4.139, 11.733], [10.229, 2.986, 16.827], [1.792, 8.209, 17.031], [8.564, 4.544, 14.537], [7.534, 10.205, 14.71], [2.954, 2.861, 15.09], [8.233, 4.658, 16.934], [10.544, 5.759, 16.768], [7.105, 5.943, 15.424], [8.366, 3.314, 13.276], [6.501, 5.873, 18.802], [8.544, 9.128, 16.204], [5.182, 10.485, 13.445], [0.691, 10.522, 15.797], [9.887, 4.431, 16.01], [2.086, 9.793, 16.388], [5.372, 2.151, 16.132], [10.324, 8.179, 13.507], [4.325, 4.317, 20.291]]}, "run_times": ["melt and quench of 2 cells with the learned potential PET-MAD, 64 runs (170 atoms): 3,135 to 6,532 s each on 4 vCPUs (AMD EPYC).", "r²SCAN relaxation, 127 runs (170 atoms): 95 to 1,466 s each on 16 vCPUs (AMD EPYC, Intel Xeon).", "HSE06 single point, 4 runs (170 atoms): 606 to 835 s each on 16 vCPUs (AMD EPYC)."]}